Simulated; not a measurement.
{"formula": "YF3", "space_group": "Pm-3m", "property": "lattice thermal conductivity", "of": {"temperature_K": 600}, "method": {"name": "the phonons' Boltzmann equation with three-phonon, four-phonon and isotope scattering, and wave-like tunnelling between branches, on forces from r²SCAN", "program": "The DFT code, phono3py 4.13 and FourPhonon 1.3, with our own scripts for the force constants", "known_error": "In our tests near 300 K, some in PBEsol, crystals that were too anharmonic for this method or had imaginary modes came out at 0.3 to 4 times the measured value."}, "notes": ["Wavevectors q are in the reciprocal axes of the conventional cell.", "The remaining notes are on the crystal's structure and ground state.", "A real form can lie above another if it is made at high pressure or temperature. DFT can also misrank two forms, as r²SCAN puts rutile above anatase, and hcp Co above bcc.", "The gap of a halide in r²SCAN is typically 25 to 35% too narrow, by our tests."], "caution": "Some of these results are doubtful; see the notes after them.", "values": {"conductivity_W_per_m_K": null}, "structure": {"cell": {"a": 4.352}, "sites": [["Y", "1a", 0, 0, 0], ["F", "3d", 0.5, 0, 0]], "relaxed_in": "r²SCAN", "starting_structure": "a calculated one from the Alexandria database"}, "ground_state": {"method": "r²SCAN", "program": "dft", "energy_above_hull_meV_per_atom": 111, "magnetic_order": "none"}, "notes_on_the_results": {"notes": ["The conductivity isn't settled, since at 600 K the calculated widths of its phonons are on average 40.9% of their frequencies, counting none as over 100%, and we trust this perturbation theory only up to 8%. Without four-phonon scattering, whose calculated rates are unsure once they are so high, the mean width would be 17.6%. The fitted force constants give no imaginary phonon.", "The solution itself came to 1.13 W/(m K), as a mean over directions. That and the figures below may be far off, and count as no values. In our tests, crystals that were too anharmonic mostly came out at 0.4 to 0.9 times their measured conductivities, but CuI at 4 times. The force constants were fitted to the forces in 72 randomly displaced supercells, with Born charges found by perturbation theory with r²SCAN.", "The heat capacity is 1.94 MJ/(m³ K). In displacements as large as classical thermal motion's, the cubic forces are 29% of the harmonic ones. The strongest bonds set that figure, which says little of a loosely held atom. Over all the modes, most of which carry little heat, the phonons' widths are on average 40.9% of their frequencies, and would be 17.6% without four-phonon scattering. Four-phonon collisions make 39% of the scattering of those that carry the heat.", "Half of the heat is carried by phonons below 79 cm⁻¹, and nine tenths below 239, in a spectrum that reaches 587 and whose widest gap runs from 310 to 427. Half is carried by free paths of over 0.60 nm, in modes that hold 5.4% of the heat capacity. Half is carried by phonons that are faster than 4.9 km/s, and half by those that live longer than 0.13 ps. These medians follow whichever modes still carry the heat, so more scattering can raise them.", "By frequency, in steps of 50 cm⁻¹ from zero, the shares of the heat are 26, 32, 12, 14, 9 and 7%, with 1% above 300. By branch, counted from the lowest at each wavevector, the first 6 carry 28, 20, 10, 8, 4 and 5%, and the other 6 together 25%.", "These are the 8 modes with the largest shares of the heat on this mesh of 3,375 wavevectors, each with its number of equivalent wavevectors, its frequency, speed and lifetime, and their joint share: branch 3 at q = (1/15, 0, 0), ×6, 42 cm⁻¹, 7.9 km/s, 3.6 ps, 5.4%; branch 1 at q = (1/5, 2/15, 1/15), ×48, 51 cm⁻¹, 6.1 km/s, 0.80 ps, 3.4%; branch 1 at q = (2/15, 2/15, 1/15), ×24, 48 cm⁻¹, 6.5 km/s, 1.1 ps, 2.6%; branch 2 at q = (1/15, 1/15, 0), ×12, 40 cm⁻¹, 5.3 km/s, 2.3 ps, 2.6%; branch 1 at q = (2/15, 1/15, 1/15), ×24, 44 cm⁻¹, 4.9 km/s, 1.3 ps, 1.9%; branch 1 at q = (1/5, 1/5, 1/15), ×24, 55 cm⁻¹, 5.9 km/s, 0.82 ps, 1.6%; branch 2 at q = (7/15, 2/5, 1/15), ×48, 79 cm⁻¹, 5.5 km/s, 0.41 ps, 1.4%; branch 1 at q = (4/15, 2/15, 1/15), ×48, 54 cm⁻¹, 5.8 km/s, 0.36 ps, 1.4%. The modes nearest Γ also stand for the longer waves that the mesh misses, so their shares, and those of the lowest frequencies, depend on the mesh. The four-phonon rates are sampled at random, so the lifetime and share of a mode that is scattered mostly that way can be far off.", "It would be 75% higher without four-phonon scattering, the same with one isotope of each element, and 1% lower by relaxation times, which treat every collision as resisting the flow. Tunnelling between modes gives 38% of it, or 0.43 W/(m K), which is left out of the shares of the heat above. Our own correction for the longest sound waves, which phono3py's mesh samples poorly, gives 3% of the conductivity. In grains of 100 nm, whose walls scatter every phonon, it is 1.11 W/(m K), or 98% as much. That includes 0.43 W/(m K) of tunnelling, which was calculated again with the walls' scattering added to the modes' widths. Of the heat in those grains, tunnelling aside, half is carried below 79 cm⁻¹ and nine tenths below 239, and the lowest three branches carry 57%. Tunnelling isn't calculated again for the mean values without four-phonon scattering and with one isotope of each element, but is held at 0.43 W/(m K).", "By the fitted force constants, the lowest optical mode at Γ is 100 cm⁻¹, with 100% of its kinetic energy on F; and the lowest mode of the waves that double the cell, at R, is 20 cm⁻¹, with 100% of its kinetic energy on F. Under 40 cm⁻¹ the fit can be off by tens of cm⁻¹, and can hide a weak instability. A mode can be low because its atoms are heavy, so these shares needn't show which atom is held most loosely.", "At 600 K its phonons are strongly damped. Heat then also shifts their frequencies, which is left out, and can change the value by a third or more.", "In its harmonic spectrum, by frozen waves, a mode at Γ or on the zone's boundary is too soft, beside the calculation's noise, to be sure of its frequency or that it's real.", "The remaining notes are on the crystal's structure and ground state.", "The crystal lies 111 meV per atom above another structure of this formula, a measured one (COD 4124705) in space group Pnma."]}, "run_times": {"this_property": ["Drawing of randomly displaced supercells: 1 s on 4 vCPUs (AMD EPYC).", "r²SCAN single point, 76 runs: from 4 s (16 atoms, 2×2×2 k-mesh) to 15 s (32 atoms, 12 k-points) on 4 vCPUs (AMD EPYC), summing to 9.9 min.", "r²SCAN DFPT permittivity and Born charges with their ground state (4 atoms, 108 k-points, further k-points of its own for the field's response): 7 s on 4 vCPUs (AMD EPYC).", "phono3py and FourPhonon, phonon Boltzmann transport with three-phonon scattering and randomly sampled four-phonon processes, after a fit of force constants to given forces (4 atoms, 3,375 three-phonon q-points): 82 s on 16 vCPUs (AMD EPYC).", "Together these used 62 vCPU-minutes."]}}